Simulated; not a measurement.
{"material": "amorphous Si₉₃Ba₇ oxynitride with 77% N", "nominal_atomic_percent": {"Ba": 2.92, "N": 44.83, "O": 13.39, "Si": 38.86}, "how_its_cells_were_made": "The learned potential PET-MAD-S 1.6 cooled 6 melts of about 100 atoms (starting temperature 3700 to 4400 K) at 82 to 96 K/ps, with its pressure corrected to DFT's, to 45% of their starting temperature, and then to 300 K in a few ps. VASP, in r²SCAN+rVV10 without spin, then relaxed each glass's atoms and volume at 0 K. Springs kept the hot anions from pairing. So fast a quench leaves more disorder than a real glass has, and the composition may really crystallise or unmix.", "cell": "Number 1 of 6. One cell's values scatter about the glass's.", "atoms_in_the_cell": {"Ba": 3, "N": 44, "O": 13, "Si": 38}, "structure": {"method": "A learned potential's quench, last relaxed in r²SCAN+rVV10 by our DFT code.", "cubic_cell_side_angstrom": 10.493, "positions_angstrom": {"Ba": [[4.73, 9.06, 10.44], [9.47, 8.79, 2.75], [6.41, 5.06, 6.55]], "N": [[7.13, 1.4, 2.96], [4.58, 0.58, 3.9], [0.03, 9.08, 7.63], [9.0, 1.1, 6.4], [0.9, 10.35, 5.51], [10.25, 3.34, 4.43], [1.56, 1.61, 7.72], [9.84, 3.65, 7.12], [6.56, 2.52, 7.94], [2.2, 6.97, 1.59], [0.7, 5.89, 5.66], [6.16, 0.8, 5.74], [7.71, 3.02, 5.28], [4.1, 2.67, 6.33], [2.12, 1.87, 4.62], [7.63, 2.08, 10.48], [10.27, 5.78, 2.81], [6.12, 4.17, 3.29], [6.57, 4.87, 9.58], [2.55, 7.9, 6.77], [1.85, 9.81, 9.25], [9.23, 5.76, 0.12], [1.95, 4.71, 3.55], [3.58, 3.02, 2.33], [4.2, 0.56, 1.26], [5.06, 3.4, 0.38], [7.43, 6.09, 1.71], [1.61, 4.82, 0.58], [8.64, 3.6, 2.42], [9.43, 1.21, 1.36], [1.63, 4.35, 7.78], [9.66, 8.5, 10.07], [7.13, 7.52, 9.56], [0.98, 2.71, 2.08], [4.62, 5.9, 2.41], [4.27, 8.67, 2.51], [4.32, 4.02, 8.32], [4.26, 1.07, 8.83], [3.46, 0.01, 6.35], [7.43, 9.81, 0.88], [2.45, 2.15, 10.32], [4.97, 8.5, 7.93], [1.35, 7.07, 9.3], [10.47, 2.96, 9.78]], "O": [[6.7, 6.72, 4.27], [2.04, 10.25, 2.91], [7.13, 7.79, 6.54], [9.12, 8.98, 5.2], [7.49, 9.64, 8.53], [3.41, 5.41, 6.06], [3.9, 6.07, 10.04], [2.69, 7.17, 4.17], [10.13, 0.94, 3.61], [9.79, 6.18, 8.06], [6.87, 9.32, 3.99], [9.63, 0.57, 9.26], [4.87, 8.34, 5.32]], "Si": [[9.39, 2.73, 5.74], [8.97, 5.22, 1.82], [4.8, 4.75, 9.75], [6.6, 8.35, 8.02], [0.61, 2.97, 8.14], [0.04, 9.75, 9.19], [9.88, 9.93, 6.2], [6.26, 5.9, 2.93], [3.85, 2.08, 0.85], [4.8, 2.33, 7.92], [7.4, 3.05, 3.51], [9.93, 2.32, 2.66], [7.7, 0.9, 1.36], [0.38, 4.9, 4.26], [2.19, 3.04, 3.31], [2.01, 0.91, 6.21], [6.26, 0.36, 4.04], [1.26, 3.15, 0.44], [4.01, 8.87, 6.63], [2.32, 6.61, 5.63], [1.58, 8.4, 8.08], [6.65, 3.09, 9.65], [3.73, 10.24, 2.65], [0.21, 5.17, 7.14], [7.5, 6.09, 10.42], [4.77, 4.15, 2.22], [2.58, 0.95, 9.05], [1.16, 0.56, 4.01], [2.31, 6.28, 10.48], [3.19, 4.11, 7.04], [6.46, 8.16, 5.06], [3.49, 7.27, 2.71], [7.98, 9.02, 10.02], [9.34, 1.8, 10.28], [7.35, 1.69, 6.52], [10.11, 6.85, 9.56], [4.44, 1.13, 5.5], [1.4, 5.55, 2.14]]}}, "density": {"method": "The volume that VASP's r²SCAN+rVV10 gave after the learned potential's quench.", "known_error": "It was 4% from the measured density (root mean square) in 45 oxide glasses and dense films.", "g_per_cm3": 3.31}, "thermal_conductivity": {"method": "Calculated by the harmonic theory of Allen and Feldman, in r²SCAN+rVV10 without spin, by our plane-wave PAW DFT code. That relaxed the cell's atoms again at its volume, to 0.003 eV/Å, and found its force constants by perturbation theory, at 500 eV and Γ. They were interpolated to 4×4×4 wavevectors, with the long-ranged forces of the Born charges. A mode's diffusivity sums its couplings to the others by the heat flux, and we gave that sum's delta function a Gaussian's standard deviation of 1.8 meV, which is four spacings of the lower half of the modes. The modes have Bose–Einstein statistics, and the structure is frozen at every temperature. Anharmonicity, the long free paths of sound waves, any electrons' heat and a film's interfaces are left out.", "known_error": "It usually reads low, and it failed its check on films. For about 55 bulk oxide glasses at room temperature, it gave a median 0.8 of the measured value, and 0.65 to 1.1 for eight in ten. About a quarter of those were measured as diffusivities, which we multiplied by our own heat capacities. For 19 oxide and nitride films the median was 0.8 too, but that range was 0.5 to 1.6, and it predicted the changes between one laboratory's films no better than assuming none. In–Zn and In–Ga–Zn oxides read 0.45 to 0.75, and no oxide of Hf or Zr could be checked. Other temperatures are nearly unchecked, and the cold values can be much lower still, as Si₃N₄'s was at 100 K.", "at_300_k_w_per_m_k": 1.1, "along_x_y_and_z_at_300_k_w_per_m_k": [1.12, 1.02, 1.15], "by_temperature_w_per_m_k": {"100 K": 0.392, "150 K": 0.641, "200 K": 0.836, "250 K": 0.984, "300 K": 1.1, "400 K": 1.25, "500 K": 1.35, "600 K": 1.41}}, "dielectric_response": {"method": "Perturbation theory in r²SCAN+rVV10 by our DFT code, on a shifted 2×2×2 mesh, with the ions' part from the harmonic modes at Γ. One soft mode can dominate that part in a cell.", "known_error": "These weren't themselves checked against measurements. In 356 oxide cells both constants were a median 2% above those of a method in VASP, whose static constant erred by about 25% against measured oxides. That one was 1.6 to 1.8 times too high for five of nine films with much La or Zr, and only 0.4 to 0.6 of the four highest measured constants, those of Nb₂O₅, SrTa₂O₆, LaLuO₃ and a bismuth borate.", "electronic_dielectric_constant": 3.8, "static_dielectric_constant": 8.72, "mean_born_charges_e": {"Ba": 2.75, "N": -2.38, "O": -2.0, "Si": 3.23}}, "run_times": ["r²SCAN+rVV10 relaxation, perturbation theory with a field and Allen–Feldman sums in our DFT code (98 atoms): 272 s on 16 vCPUs (AMD EPYC)."]}